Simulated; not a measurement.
{"property": "core-level binding energies and their shifts (XPS)", "surface": "bare Ru(0001)", "species": "MeSH (methanethiol), adsorbed whole. Its S is bonded to 2 Ru of the surface.", "structure_from": "r²SCAN+rVV10 in our DFT code relaxed it, after a search with a learned potential. It's the lowest structure found in which the adsorbate stays whole, but the search also met a lower product of a reaction. In that functional it lies at -1.80 eV from the clean slab and the free adsorbate.", "series": ["Core levels after adsorption of H2S and the thiols, RSH, on bare Ru(0001), changing the group R", "Core levels after adsorption of MeSH on the close-packed faces of bare metals, changing the metal", "Core levels after adsorption of MeSH on the metals, nitrides and oxides that meet in selective deposition, changing the surface", "Core levels after adsorption of MeSH on Ru(0001), changing how the surface is ended"], "slab": "The slab was cut from the bulk crystal, with 4 atomic layers. The lowest 2 are held at the bulk's places. Here its cell has 64 Ru, C, S and 4 H in all, on 1.01 nm², which makes 0.99 of the added species per nm².", "definition": "A binding energy is the energy that takes one electron out of that atom's core shell, with the other electrons relaxed and the nuclei held, as in the main line of an X-ray photoelectron spectrum (XPS). It counts from the Fermi level. For a shift from a gas, the clean face's work function is added. A shift is this line less the other, so that a positive one is a higher binding energy. Its initial-state part is the change in the depth of the shell's Kohn–Sham level without a hole, and its final-state part is the rest, which is negative where the hole is better screened. Satellites, multiplets and vibrations are left out.", "method": "Plane-wave PAW DFT in VASP 6.6.1, in r²SCAN, RPBE and PBEsol, all on that one structure, with a cutoff of 450 eV, real-space projectors, Gaussian smearing of 0.15 eV, a shifted 3×3 mesh, and the Coulomb kernel cut off across the vacuum. The PAW files are Ru, C, S_GW and H. Each energy is the difference of two self-consistent total energies, with and without the hole (ΔSCF). The hole is spherical and has no spin, and the rest of the core is frozen. The runs have no spin. The electron goes to the Fermi level. Our own classical correction, for a charge and its mirror image with the calculated dipole, takes out the repulsion of the hole's periodic images. Charges are Bader's, from critic2, and count the hole's own. They're only a rough guide to a shift, since a hole makes its atom's basin swell, and the border between two atoms of one element moves easily. So a species' gain of Bader electrons overstates what the hole draws from the slab, most of all where its atom is bonded to the surface. A bond here is a distance within about 0.4 Å of the sum of two covalent radii.", "scale": "The calculation gives only differences, so each functional is made to match one measured line of each element, which no shift depends on: S 2p3/2 at 170.2 eV in H2S gas (as given by Jolly, 1980); C 1s at 290.84 eV in CH4 gas (as given by Wang and Chong, 2025); Ru 3d5/2 at 280 eV from the Fermi level in ruthenium (as given by the X-Ray Data Booklet).", "known_errors": "Our lab check was on faces of metals, clean and with atoms or small molecules. r²SCAN missed 19 measured shifts of the substrate's own top atoms by 0.07 eV on average, or 20% of their mean size (RPBE by 0.06 eV and PBEsol by 0.06 eV), and by 0.1 at most, and had the right sign in 15 of the 15 of 0.2 eV or more. It missed 34 binding energies by 0.20 eV on average, or 0.05% (RPBE by 0.26 eV and PBEsol by 0.27 eV), and by 0.7 at most. In a change of those from one species or surface to another it missed by 0.29 eV, or 23% of the changes' mean size. That met our own marks. It had no case like this one, with such a species on this sort of substrate, so these values' errors may be larger. On the molecules by which we chose the PAW files, r²SCAN's shifts differed on average from those of all-electron PySCF, whose whole core relaxes, by 0.29 eV for S (6%; 6 molecules; 0.05 eV in the final-state part alone), 0.05 eV for C (1%; 10 molecules; 0.03 eV in the final-state part alone) and 0.34 eV for Ru (5%; 3 molecules; 0.07 eV in the final-state part alone). In tests on Al, Cu or Ru, a line moved by 0.02 eV on average and 0.07 at most with the holes twice as far apart, at the same coverage (6 holes, in PBEsol); by 0.01 eV on average and 0.02 at most with a finer k-mesh (6 holes, in PBEsol); by 0.04 eV on average and 0.14 at most with a cutoff of 600 eV and exact projectors (6 holes, in r²SCAN). At the top of a tall species the holes' distance moved one by 0.11 eV. No thicker slab of a metal was tested. No shift of a surface species from a free molecule was checked against measurements, and such a one also has the error of the face's vacuum level. The lines are for this coverage, and include the field of the species in the other cells. In three PBEsol tests outside metals, a quarter of the coverage moved a line by 0.14 to 0.37 eV, or 14 to 27% of the species' change to the vacuum level. A line also depends on its structure: bonds 0.02 Å shorter moved one molecule's Hf 4f by 0.22 eV.", "substrate": {"about": "Its own lines are of a hole in a supercell of 96 atoms of the bulk crystal, at the slab's calculated lattice. The scales' crystals have lattices of their own, so even a pure metal's line can differ a little from the one that sets its scale.", "binding_energy_eV": {"Ru 3d5/2": {"r²SCAN": 279.99, "RPBE": 280.0, "PBEsol": 279.99}}, "clean_face's_work_function_eV": {"r²SCAN": 5.05, "RPBE": 4.87, "PBEsol": 5.17}, "work_function_with_the_species_in_r²SCAN_eV": 4.02}, "lines": [{"line": "S 2p3/2", "atom": "S1", "which_is": "S in MeSH, bonded to H and C, and to 2 Ru of the surface", "atoms_like_it_with_itself": 1, "bond_lengths_ang": {"H": [1.36], "C": [1.82], "surface Ru": [2.31, 2.31]}, "height_over_the_clean_face's_outermost_heavy_atom_ang": 1.9, "binding_energy_eV": {"r²SCAN": 164.16, "RPBE": 164.12, "PBEsol": 164.12}, "shifts": [{"from": "free MeSH's S bonded to H and C", "eV": {"r²SCAN": -0.25, "RPBE": -0.46, "PBEsol": -0.21}, "initial-state_part_in_r²SCAN_eV": 3.32, "final-state_part_in_r²SCAN_eV": -3.57}], "in_r²SCAN": {"bader_charge_without_and_with_the_hole_e": [-0.02, -0.24], "species'_gain_of_bader_electrons_with_the_hole": 0.81, "correction_for_the_hole's_images_already_included_eV": 0.0}}, {"line": "C 1s", "atom": "C2", "which_is": "C in MeSH, bonded to 3 H and S", "atoms_like_it_with_itself": 1, "bond_lengths_ang": {"H": [1.09, 1.09, 1.09], "S": [1.82]}, "height_over_the_clean_face's_outermost_heavy_atom_ang": 3.2, "binding_energy_eV": {"r²SCAN": 284.97, "RPBE": 284.94, "PBEsol": 284.9}, "shifts": [{"from": "free MeSH's C bonded to 3 H and S", "eV": {"r²SCAN": -1.59, "RPBE": -1.74, "PBEsol": -1.53}, "initial-state_part_in_r²SCAN_eV": 1.41, "final-state_part_in_r²SCAN_eV": -3.0}], "in_r²SCAN": {"bader_charge_without_and_with_the_hole_e": [-0.1, -1.12], "species'_gain_of_bader_electrons_with_the_hole": 0.67, "correction_for_the_hole's_images_already_included_eV": -0.05}}, {"line": "Ru 3d5/2", "atom": "Ru3", "which_is": "surface Ru bonded to 9 Ru, and to S of the species", "atoms_like_it_with_itself": 2, "bond_lengths_ang": {"Ru": "2.62 to 2.76", "species S": [2.31]}, "height_over_the_clean_face's_outermost_heavy_atom_ang": 0.1, "binding_energy_eV": {"r²SCAN": 279.75, "RPBE": 279.76, "PBEsol": 279.77}, "shifts": [{"from": "the substrate's own line", "eV": {"r²SCAN": -0.24, "RPBE": -0.23, "PBEsol": -0.22}, "initial-state_part_in_r²SCAN_eV": -0.23, "final-state_part_in_r²SCAN_eV": -0.01}], "in_r²SCAN": {"bader_charge_without_and_with_the_hole_e": [0.01, -0.27], "correction_for_the_hole's_images_already_included_eV": 0.0}}], "agreement_of_the_functionals": {"shifts_whose_sign_they_agree_on": 3, "shifts_whose_sign_they_disagree_on": 0, "their_mean_span": "0.16 eV, or 23% of the shifts' mean size"}, "clean_face's_top_atoms'_binding_energies_in_r²SCAN_eV": ["Ru bonded to 9 Ru, 0.0 Å deep: 279.65", "Ru bonded to 12 Ru, 2.0 Å deep: 280.16"], "structure": {"about": "In Å, with z along the outward normal. The atoms with lines are numbered, and the rest of the species and the slab's nearest atoms follow.", "cell_ang": [[10.788, 0.0, 0.0], [-5.394, 9.343, 0.0], [0.0, 0.0, 21.0]], "atoms": ["S1 0.00 0.00 0.00", "C2 0.00 -1.25 1.32", "Ru3 -1.36 0.00 -1.86", "H -0.89 -1.12 1.93", "H -0.01 -2.23 0.83", "H 0.91 -1.14 1.91", "H 0.00 1.08 0.83", "Ru 1.36 0.00 -1.87", "Ru -2.70 0.76 -3.98", "Ru 0.00 0.76 -3.98", "Ru -1.35 -1.57 -3.98", "Ru -4.06 -0.02 -1.93", "Ru -2.71 2.34 -1.93", "Ru -2.71 -2.36 -1.93", "Ru 0.00 2.39 -1.93", "Ru 0.00 -2.40 -1.94"]}, "run_times": ["the ground state of a slab in VASP, in PBEsol and then RPBE and then r²SCAN (70 atoms): 1,056 s on 16 vCPUs (AMD EPYC).", "a core hole of a slab in VASP, in PBEsol and then RPBE and then r²SCAN, 3 runs (70 atoms): 1,556 to 1,800 s each on 16 vCPUs (AMD EPYC)."]}